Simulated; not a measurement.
{"conductor": "CoSi (B20)", "space_group": "P2_13 (198)", "shape": "a free-standing (100) film with both faces ending in Co and Si that, as cut, lies 0.87 Å above the next layer, of Co and Si", "atoms_in_the_bare_cut's_repeat": "Co4Si4", "nominal_thickness_nm_at_r²SCAN's_lattice": 0.44, "series": ["The (100) films of CoSi (B20) with both faces ending in Co and Si that, as cut, lies 0.87 Å above the next layer, of Co and Si"], "about": "The ballistic conductance counts the channels that are open along the current, with the atoms at rest. It's the most that this perfect periodic structure could pass, with ideal contacts, and isn't a resistivity: a real line conducts far less once it's longer than a mean free path, and roughness can scatter its surface's states most.", "method": "Plane-wave PAW DFT in VASP, in r²SCAN, PBEsol, RPBE and PBEsol+SOC, at 450 eV, with the datasets Si and Co, about 15 Å of vacuum and no dipole correction. The structure is r²SCAN's, and in PBEsol and RPBE it's scaled evenly to that method's own bulk volume, without being relaxed again. PBEsol+SOC adds spin–orbit coupling to PBEsol's converged potential, without further self-consistency. The self-consistent run, which gives the work function, has a Gaussian smearing of 0.06 eV, and k-points that span 60 Å or more. In its fixed potential we took the bands and their slopes at 196 k-points in r²SCAN. Our own script then continued each level linearly across its cell of that mesh, found the chemical potential at 300 K, and averaged the number of open channels over the electrons' energies. The bulk's values are calculated likewise, along the same direction. The nominal thickness is that of a layer that holds the conductor's atoms at the bulk's mean volume for an atom. The excess energy is at 0 K, over as much of the bulk crystal as its atoms make. 1 fΩ m² is 10⁻¹⁵ Ω m², and one quantum is 77.5 µS.", "structure_found_by": "It's a flat cut through the crystal. It keeps r²SCAN's bulk lattice along its plane, in the shortest repeat. PBEsol relaxed all its atoms, both as cut and from a shaken start with no symmetry. The shaken one ended no lower, to within 5 meV, so r²SCAN then relaxed the other. Longer repeats and other packings weren't searched, so it needn't be the lowest form, and a real film might reconstruct or break up. r²SCAN's relaxation has 0.1 eV of smearing, and k-points that span 40 Å or more. With those it also tried a start with parallel moments and one with mixed signs. The cell is 0.107 eV lower with moments, so it was relaxed again with them, and the other methods start from those. Each method's final run also started from larger moments, whose state is taken, with no further relaxation, if it's over 3 meV lower. Another magnetic order may be lower still.", "tests": "Our sums gave free electrons' exact conductance within 1% in one, two and three dimensions, but they can miscount at a node or a small gap, usually upwards, unless the mesh there is very fine. Several metals' bulk conductances are within about 1% of those that a second code, our DFT code, gave by another method, and CoSi's and CuAl2's within 3%. A finer mesh moved most tested bulks' by at most about 1%. In seven films, of Cu, Ru, Mo, NiAl, MoP, CoSi and NbAs, a cutoff of 600 eV, 5 Å more vacuum, denser k-points or a finer mesh for the bands moved r²SCAN's conductance by at most 1.1%, its excess energy by 0.4% and its work function by 0.03 eV (0.7%). ", "lab_check": "The conductance hasn't been checked against measurements. The work functions missed our check, on 24 clean faces of ten elements, in films of 1.5 nm or more, against Derry, Kern and Worth's recommended values (as arXiv:1902.07811 quotes them). On average r²SCAN's were 0.28 eV (5.9%) off, PBEsol's 0.20 eV (4.2%) and RPBE's 0.41 eV (8.7%), mostly too low, where our mark was 5%. Their changes between faces were 38 to 43% off, against a mark of 35%, though about 89% had the right sign.", "doubts": ["Some of these results are doubtful; see the notes after them."], "results": {"r²SCAN": {"ballistic_conductance_along": {"[010]": {"in_quanta_of_2e2_over_h_per_nm_of_width": 3.62, "per_area_of_the_cross_section_per_fOhm_m2": 0.64, "the_bulk's_per_fOhm_m2": 0.0657, "over_the_bulk's": 9.74, "quanta_with_the_chemical_potential_shifted_by_eV": {"-0.2": 3.94, "-0.1": 3.87, "+0.1": 3.43, "+0.2": 3.32}, "percent_in_the_up_spin": 51, "conductivity_over_the_bulk's_if_all_states_had_one_lifetime": 22.3}, "[001]": {"in_quanta_of_2e2_over_h_per_nm_of_width": 2.15, "per_area_of_the_cross_section_per_fOhm_m2": 0.381, "the_bulk's_per_fOhm_m2": 0.0657, "over_the_bulk's": 5.79, "quanta_with_the_chemical_potential_shifted_by_eV": {"-0.2": 2.38, "-0.1": 2.39, "+0.1": 2.07, "+0.2": 2.22}, "percent_in_the_up_spin": 42, "conductivity_over_the_bulk's_if_all_states_had_one_lifetime": 8.54}}, "density_of_states_at_the_chemical_potential_per_eV_and_atom_of_the_conductor": 0.387, "the_bulk's_density_of_states": 0.141, "work_function_eV": 4.72, "excess_energy_eV_per_atom": 0.596, "excess_energy_per_nominal_surface_J_m2": 1.99, "moments_in_the_atoms'_spheres_muB": {"least": -0.05, "most": 0.9, "sum": 1.62}}, "PBEsol": {"lengths_scaled_by": 1.0007, "ballistic_conductance_along": {"[010]": {"in_quanta_of_2e2_over_h_per_nm_of_width": 1.89, "per_area_of_the_cross_section_per_fOhm_m2": 0.334, "the_bulk's_per_fOhm_m2": 0.0757, "over_the_bulk's": 4.42, "quanta_with_the_chemical_potential_shifted_by_eV": {"-0.2": 3.19, "-0.1": 2.31, "+0.1": 2.19, "+0.2": 4.07}, "conductivity_over_the_bulk's_if_all_states_had_one_lifetime": 5.67}, "[001]": {"in_quanta_of_2e2_over_h_per_nm_of_width": 2.05, "per_area_of_the_cross_section_per_fOhm_m2": 0.361, "the_bulk's_per_fOhm_m2": 0.0757, "over_the_bulk's": 4.78, "quanta_with_the_chemical_potential_shifted_by_eV": {"-0.2": 2.42, "-0.1": 1.74, "+0.1": 2.05, "+0.2": 2.74}, "conductivity_over_the_bulk's_if_all_states_had_one_lifetime": 5.5}}, "density_of_states_at_the_chemical_potential_per_eV_and_atom_of_the_conductor": 0.456, "the_bulk's_density_of_states": 0.159, "work_function_eV": 4.69, "excess_energy_eV_per_atom": 0.671, "excess_energy_per_nominal_surface_J_m2": 2.23, "moments_in_the_atoms'_spheres_muB": "none"}, "RPBE": {"lengths_scaled_by": 1.0161, "ballistic_conductance_along": {"[010]": {"in_quanta_of_2e2_over_h_per_nm_of_width": 1.97, "per_area_of_the_cross_section_per_fOhm_m2": 0.342, "the_bulk's_per_fOhm_m2": 0.0754, "over_the_bulk's": 4.54, "quanta_with_the_chemical_potential_shifted_by_eV": {"-0.2": 3.23, "-0.1": 2.34, "+0.1": 2.16, "+0.2": 4.06}, "conductivity_over_the_bulk's_if_all_states_had_one_lifetime": 6.22}, "[001]": {"in_quanta_of_2e2_over_h_per_nm_of_width": 2.08, "per_area_of_the_cross_section_per_fOhm_m2": 0.362, "the_bulk's_per_fOhm_m2": 0.0754, "over_the_bulk's": 4.8, "quanta_with_the_chemical_potential_shifted_by_eV": {"-0.2": 2.38, "-0.1": 1.77, "+0.1": 1.99, "+0.2": 2.62}, "conductivity_over_the_bulk's_if_all_states_had_one_lifetime": 5.75}}, "density_of_states_at_the_chemical_potential_per_eV_and_atom_of_the_conductor": 0.477, "the_bulk's_density_of_states": 0.172, "work_function_eV": 4.5, "excess_energy_eV_per_atom": 0.528, "excess_energy_per_nominal_surface_J_m2": 1.7, "moments_in_the_atoms'_spheres_muB": "none"}, "PBEsol+SOC": {"lengths_scaled_by": 1.0007, "ballistic_conductance_along": {"[010]": {"in_quanta_of_2e2_over_h_per_nm_of_width": 1.9, "per_area_of_the_cross_section_per_fOhm_m2": 0.336, "the_bulk's_per_fOhm_m2": 0.0743, "over_the_bulk's": 4.53, "quanta_with_the_chemical_potential_shifted_by_eV": {"-0.2": 3.08, "-0.1": 2.25, "+0.1": 2.18, "+0.2": 4.01}, "conductivity_over_the_bulk's_if_all_states_had_one_lifetime": 5.73}, "[001]": {"in_quanta_of_2e2_over_h_per_nm_of_width": 2.04, "per_area_of_the_cross_section_per_fOhm_m2": 0.361, "the_bulk's_per_fOhm_m2": 0.0743, "over_the_bulk's": 4.85, "quanta_with_the_chemical_potential_shifted_by_eV": {"-0.2": 2.35, "-0.1": 1.76, "+0.1": 2.09, "+0.2": 2.72}, "conductivity_over_the_bulk's_if_all_states_had_one_lifetime": 5.49}}, "density_of_states_at_the_chemical_potential_per_eV_and_atom_of_the_conductor": 0.464, "the_bulk's_density_of_states": 0.158}}, "agreement_on_the_conductance_per_area": {"[010]": {"range_across_methods_as_percent_of_their_mean": 74, "it_is": "above the bulk's in every method"}, "[001]": {"range_across_methods_as_percent_of_their_mean": 5, "it_is": "above the bulk's in every method"}}, "inside_the_film": {"about": "In r²SCAN. The shares of the conductance along [010] weigh each state by its projections on the atoms' spheres, which favour d orbitals.", "layers": 8, "spacings_of_the_top_layers_in_the_bulk_and_here_A": [[0.047, -0.033], [0.821, 0.637], [0.047, 0.147]], "percent_of_the_conductance_by_layer_from_the_top": [["Co", 18.5], ["Si", 2.5], ["Si", 2.0], ["Co", 27.1], ["Co", 27.1], ["Si", 2.0], ["Si", 2.5], ["Co", 18.5]]}, "structure_in_r²SCAN": {"repeat_A": [[4.3833, 0.0, 0.0], [0.0, 4.3833, 0.0]], "currents'_directions": {"[010]": [1.0, 0.0, 0.0], "[001]": [0.0, 1.0, 0.0]}, "atoms_A": [["Co", 5.906, 3.77, 7.634], ["Si", 5.077, 5.972, 7.601], ["Si", 3.707, 3.728, 8.238], ["Co", 7.226, 5.943, 8.385], ["Co", 5.035, 5.015, 9.715], ["Si", 5.899, 2.847, 9.862], ["Si", 7.269, 4.986, 10.499], ["Co", 3.714, 2.805, 10.466]], "their_moments_muB": [0.88, -0.03, -0.01, 0.02, 0.02, -0.01, -0.03, 0.88]}, "notes_on_the_results": {"doubts": ["The density hadn't fully settled in the relaxation's last step, so the structure and the moments that are listed with it are less sure.", "It has moments in r²SCAN, unlike the bulk in these runs. r²SCAN tends to overestimate a metal's moments, so they may be too large or spurious.", "The methods differ by over half on the largest moment, which is part of their spread.", "In RPBE a start from larger moments didn't settle or gave no result."]}, "run_times": ["r²SCAN relaxation of a bulk crystal, in VASP, 2 runs (8 atoms): 38 to 70 s each on 16 vCPUs (AMD EPYC).", "r²SCAN bands of a bulk crystal, in VASP (8 atoms): 986 s on 32 vCPUs (Intel Xeon).", "PBEsol relaxation of a bulk crystal, in VASP, 2 runs (8 atoms): 15 to 37 s each on 16 vCPUs (AMD EPYC).", "PBEsol bands of a bulk crystal, in VASP (8 atoms): 560 s on 32 vCPUs (AMD EPYC).", "RPBE relaxation of a bulk crystal, in VASP, 2 runs (8 atoms): 25 to 71 s each on 16 vCPUs (AMD EPYC).", "RPBE bands of a bulk crystal, in VASP (8 atoms): 476 s on 32 vCPUs (Intel Xeon).", "PBEsol bands with spin–orbit coupling of a bulk crystal, in VASP (8 atoms): 2,521 s on 32 vCPUs (AMD EPYC).", "PBEsol relaxation of a film, in VASP, 2 runs (8 atoms): 95 to 192 s each on 16 vCPUs (AMD EPYC).", "r²SCAN relaxation of a film, in VASP, 2 runs (8 atoms): 234 to 1,612 s each on 16 vCPUs (AMD EPYC).", "r²SCAN single point of a film, in VASP, 3 runs (8 atoms): 187 to 508 s each on 16 vCPUs (AMD EPYC).", "r²SCAN bands of a film, in VASP (8 atoms): 1,255 s on 16 vCPUs (AMD EPYC).", "r²SCAN single point of a bulk crystal, in VASP (8 atoms): 175 s on 16 vCPUs (AMD EPYC).", "PBEsol bands of a film, in VASP (8 atoms): 1,482 s on 16 vCPUs (AMD EPYC).", "PBEsol single point of a film, in VASP (8 atoms): 157 s on 16 vCPUs (AMD EPYC).", "PBEsol single point of a bulk crystal, in VASP (8 atoms): 135 s on 16 vCPUs (Intel Xeon).", "RPBE bands of a film, in VASP (8 atoms): 1,708 s on 16 vCPUs (AMD EPYC).", "RPBE single point of a film, in VASP (8 atoms): 1,047 s on 16 vCPUs (AMD EPYC).", "RPBE single point of a bulk crystal, in VASP (8 atoms): 84 s on 16 vCPUs (AMD EPYC).", "PBEsol bands with spin–orbit coupling of a film, in VASP (8 atoms): 3,378 s on 16 vCPUs (AMD EPYC)."]}